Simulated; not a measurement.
{"formula": "YScCu2", "space_group": "P4/mmm", "property": "Bader charges", "method": {"name": "r²SCAN, with Bader's analysis of the density", "program": "our DFT code", "known_error": "In our tests on over 100 crystals, our DFT code's and VASP's mean charges of an element differed by 0.01 e in the median, and by about 0.3 e at most, in perchlorates, where our DFT code's match a calculation with all the electrons."}, "notes": ["A Bader charge is not an oxidation state: in a salt it's usually smaller, and in an alloy it also counts how the atoms share the space.", "Our own script averages the atoms' charges, and gives any maximum of the density on a bond between two like atoms of a non-metal or metalloid to those atoms.", "Electrons between the atoms, as in an electride, count as an atom's unless the density has a maximum there."], "caution": "The crystal's structure or ground state is in some doubt; see the notes after the results.", "values": {"mean_charges_e": {"Y": 1.5, "Sc": 1.48, "Cu": -1.49}, "mean_basin_volumes_Å3": {"Y": 15.8, "Sc": 12.5, "Cu": 23.6}}, "structure": {"cell": {"a": 4.74, "c": 3.359}, "sites": [["Y", "1a", 0, 0, 0], ["Sc", "1c", 0.5, 0.5, 0], ["Cu", "2e", 0, 0.5, 0.5]], "relaxed_in": "r²SCAN", "starting_structure": "a calculated one from the Alexandria database"}, "ground_state": {"method": "r²SCAN", "program": "our DFT code", "energy_above_hull_meV_per_atom": 43, "magnetic_order": "none"}, "notes_on_the_results": {"notes": ["The remaining notes are on the crystal's structure and ground state.", "Another structure of this formula, one from Alexandria in space group P4/mmm too but with its atoms arranged differently, lies 24 meV per atom below the crystal."]}, "run_times": {"this_property": ["Our DFT code, r²SCAN single point with Bader charges (4 atoms, 2,816 k-points): 13 s on 4 vCPUs (AMD EPYC)."]}}